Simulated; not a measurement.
{"formula": "Ca3PbTe4", "space_group": "Cmmm", "property": "spin–orbit splittings at the band edges", "method": {"name": "r²SCAN with spin–orbit coupling", "program": "dft", "known_error": "In our tests on 11 semiconductors with no atom heavier than tellurium, r²SCAN's split-off energies were typically 5% under the measured ones (in Carrier and Wei, arXiv:cond-mat/0403409), while its gaps are usually too narrow, and its spin splittings have had only one test against measurement (Sakano et al., arXiv:1205.3005)."}, "notes": ["The bands, and so the gap, were made self-consistent with spin–orbit coupling, with no atom moved.", "The crystal has an inversion, which with time reversal keeps every level twofold, so no band's spins are split.", "Coordinates of k are in the reciprocal axes of the conventional cell.", "The remaining notes are on the crystal's structure and ground state.", "The gap in r²SCAN+rVV10 is typically 20 to 30% too narrow, by our tests.", "With spin–orbit coupling a gap in r²SCAN+rVV10 is usually too narrow, so it needn't be nearer the real one than the gap without."], "structure": {"cell": {"a": 9.059, "b": 12.796, "c": 4.516}, "sites": [["Ca", "2a", 0, 0, 0], ["Ca", "4f", 0.25, 0.25, 0.5], ["Pb", "2b", 0.5, 0, 0], ["Te", "4h", 0.2447, 0, 0.5], ["Te", "4i", 0, 0.2476, 0]], "relaxed_in": "r²SCAN+rVV10", "starting_structure": "a calculated one from the Alexandria database"}, "values": {"r²SCAN_gap_without_the_coupling_eV": 2.33, "r²SCAN_gap_with_the_coupling_eV": 1.95, "valence_top_at": "Γ", "conduction_bottom_at": "zone-boundary point k = (0.5, 0.5, 0)", "valence_spin_splitting_meV": 0, "valence_spin_splitting_coefficient_α_eV_Å": 0, "conduction_spin_splitting_meV": 0, "conduction_spin_splitting_coefficient_α_eV_Å": 0}, "ground_state": {"method": "r²SCAN+rVV10", "program": "dft", "energy_above_hull_meV_per_atom": 16, "magnetic_order": "none"}, "notes_on_the_results": {"notes": ["Without the coupling, neither edge is a threefold level that lies clear of the other bands, so no split-off energy is given."]}, "run_times": {"this_property": ["r²SCAN single point, 2 runs (8 atoms): 10 s (32 k-points) and 12 s (128 k-points) on 4 vCPUs (Intel Xeon).", "r²SCAN single point with band energies, 2 runs (8 atoms, 32 k-points): 10 s (bands at 15 k-points) and 28 s (bands at 63 k-points) on 4 vCPUs (Intel Xeon).", "r²SCAN+SOC single point with band energies (8 atoms, 32 k-points, with a search for the band edges over many further k-points): 12 s on 16 vCPUs (Intel Xeon).", "Together these used 7.2 vCPU-minutes."]}}